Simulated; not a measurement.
{"formula": "Cu2Au3", "space_group": "C2/m", "property": "electric field gradients and quadrupole couplings", "method": {"name": "r²SCAN", "program": "dft", "known_error": "These runs use's own PAW data, which differ from the ground state's."}, "notes": ["The gradients are for atoms at rest. Vzz is the tensor's principal value of largest size. A coupling is the size of eQVzz/h, for the isotope's tabulated quadrupole moment Q (Stone, IAEA, INDC(NDS)-0833, 2021). A site's number counts its element's sites in the structure's order.", "Spin–orbit coupling is left out, which can move the gradients at and beside Au. In our tests it moved some heavy elements' by next to nothing, and Bi's in Bi₂Se₃ by over half."], "caution": "Some of these results are doubtful; see the notes after them.", "values": {"sites": {"Cu": {"Vzz_1e21_V_per_m2": 0.72, "asymmetry": 0.45, "isotope": "63Cu", "quadrupole_coupling_size_MHz": 3.83, "highest_NQR_line_MHz": 1.98}, "Au1": {"Vzz_1e21_V_per_m2": 8.33, "asymmetry": 0.01, "Vzz_axis": "at 48° to its shortest bond (to Cu)", "isotope": "197Au", "quadrupole_coupling_size_MHz": 110, "highest_NQR_line_MHz": 55.1}, "Au2": {"Vzz_1e21_V_per_m2": -4.41, "asymmetry": 0.58, "Vzz_axis": "at 75° to its shortest bond (to Cu)", "isotope": "197Au", "quadrupole_coupling_size_MHz": 58.4, "highest_NQR_line_MHz": 30.8}}}, "structure": {"cell": {"a": 8.506, "b": 4, "c": 5.944, "beta": 131.05}, "sites": [["Cu", "4i", 0.4082, 0, 0.2113], ["Au", "2a", 0, 0, 0], ["Au", "4i", 0.2044, 0, 0.6239]], "relaxed_in": "r²SCAN", "starting_structure": "a calculated one from the Alexandria database"}, "ground_state": {"method": "r²SCAN", "program": "dft", "energy_above_hull_meV_per_atom": 23, "magnetic_order": "none"}, "notes_on_the_results": {"notes": ["By Löwdin's projections in the DFT code, Au1's d orbitals hold 9.77 electrons, and dxy + dx²−y² − (dxz + dyz)/2 − dz² is −0.02, with z along the axis of Vzz; Au2's d orbitals hold 9.77 electrons, and dxy + dx²−y² − (dxz + dyz)/2 − dz² is +0.01, with z along the axis of Vzz. These counts move charge from anions to cations, so they compare only between sites with like neighbours, and to about 0.03 electron. A positive imbalance makes Vzz more positive, but uneven p orbitals, which aren't counted, often outweigh it.", "The gradient at Au1 and Au2 is less sure than the known error says. Those of linear gold(I) were 11 to 38% too small, and those of square-planar gold(III) up to 1.9 mm/s off, most of all where the measured one is near zero.", "At Cu, a coarser mesh of k-points may change the gradient by up to a quarter, or by 0.04 × 10²¹ V/m² where it is small.", "The remaining notes are on the crystal's structure and ground state.", "Another structure of this formula, one from Alexandria in space group I4/mmm, lies 23 meV per atom below the crystal."]}, "run_times": {"this_property": ["r²SCAN single point with electric field gradients (5 atoms, 5,250 k-points): 76 s on 16 vCPUs (Intel Xeon).", "r²SCAN single point with electric field gradients on a coarser k-mesh as a check (5 atoms, 2,592 k-points): 88 s on 4 vCPUs (Intel Xeon).", "r²SCAN single point (5 atoms, 1,152 k-points): 56 s on 4 vCPUs (Intel Xeon).", "Together these used 30 vCPU-minutes."]}}